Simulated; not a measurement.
{"formula": "CsAgAl2Br8", "space_group": "P-3", "property": "Bader charges", "method": {"name": "r²SCAN+rVV10, with Bader's analysis of the density", "program": "our DFT code", "known_error": "In our tests on over 100 crystals, our DFT code's and VASP's mean charges of an element differed by 0.01 e in the median, and by about 0.3 e at most, in perchlorates, where our DFT code's match a calculation with all the electrons."}, "notes": ["A Bader charge is not an oxidation state: in a salt it's usually smaller, and in an alloy it also counts how the atoms share the space.", "Our own script averages the atoms' charges, and gives any maximum of the density on a bond between two like atoms of a non-metal or metalloid to those atoms.", "The remaining notes are on the crystal's structure and ground state.", "r²SCAN+rVV10 puts Cu's and Ag's filled d levels too high, so such a compound's gap is typically 1 to 2 eV too narrow, and can close."], "values": {"mean_charges_e": {"Cs": 0.87, "Ag": 0.56, "Al": 2.36, "Br": -0.77}, "mean_basin_volumes_Å3": {"Cs": 38.9, "Ag": 20.1, "Al": 5.4, "Br": 38.4}}, "structure": {"cell": {"a": 6.715, "c": 9.66}, "sites": [["Cs", "1a", 0, 0, 0], ["Ag", "1b", 0, 0, 0.5], ["Al", "2d", "1/3", "2/3", 0.2511], ["Br", "2d", "1/3", "2/3", 0.0123], ["Br", "6g", 0.0009, 0.3427, 0.3245]], "relaxed_in": "r²SCAN+rVV10", "starting_structure": "a calculated one from the Alexandria database"}, "ground_state": {"method": "r²SCAN+rVV10", "program": "our DFT code", "energy_above_hull_meV_per_atom": 0, "magnetic_order": "none"}, "run_times": {"this_property": ["Our DFT code, r²SCAN+rVV10 single point with Bader charges (12 atoms, 150 k-points): 16 s on 16 vCPUs (Intel Xeon)."]}}